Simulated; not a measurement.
{"formula": "Ag3Au2Bi2", "space_group": "C2/m", "property": "orbital make-up of the electronic states", "method": {"name": "r²SCAN, with Löwdin's projections of the states", "program": "our DFT code", "known_error": "In our tests on 61 crystals, our DFT code and VASP agreed within 0.05 eV on a centre and 1 point on a share nine times in ten, but another choice of orbitals often changes a share by 10 to 60% of itself, and typically moves a centre by 0.1 eV, or by 0.3 for an early metal's d and 0.7 for a metal's p."}, "notes": ["Our DFT code projects the states on free atoms' orbitals, made orthogonal by Löwdin's method, and our own script averages over energy, so counts and shares are approximate.", "A shell's centre is the mean energy of the middle 80% of its filled states, over all its element's atoms, and its marks are the means around their 10% and 90% points. Its count includes its share of the bonds, so a formally empty shell has one too.", "Energies are from the Fermi level, and states are counted down to −12 eV, or −17 for Bi 6s and Bi 6p. A shell may have gaps between its marks, so its centre is a mean and needn't be a level. Weight in a distant band can pull a mark far out, and the centre too.", "Densities of states are of both spins, and are converged to about 5%, except beside narrow peaks and in dips. Those at the Fermi level are averaged over about 0.1 eV, so beside a steep edge they take in its tail.", "The rest of the states lies in shells that aren't named, such as most elements' outer s, or in no orbital, as between the atoms. Most metals' empty p shells aren't projected on, so their neighbours' counts and shares take in part of that weight.", "These states are calculated without spin–orbit coupling, which would split Au 5d and Bi 6p."], "values": {"filled_shells": {"Ag 4d": {"electrons_per_atom": 9.9, "centre_eV": -4.78, "lower_mark_eV": -6.0, "upper_mark_eV": -3.5}, "Au 5d": {"electrons_per_atom": 9.7, "centre_eV": -4.6, "lower_mark_eV": -6.0, "upper_mark_eV": -3.2}, "Bi 6s": {"electrons_per_atom": 1.9, "centre_eV": -11.05, "lower_mark_eV": -12.1, "upper_mark_eV": -4.4}, "Bi 6p": {"electrons_per_atom": 3.4, "centre_eV": -3.29, "lower_mark_eV": -6.3, "upper_mark_eV": -0.6}}, "states_at_the_fermi_level_per_eV_per_atom": 0.32, "mean_states_per_eV_per_atom_in_ranges_from_the_fermi_level": {"−1.5 to 0 eV": 0.34, "−0.3 to 0 eV": 0.32, "0 to 0.3 eV": 0.34, "0 to 1.5 eV": 0.34}, "shares_at_the_fermi_level_percent": {"Bi 6p": 50, "Au 5d": 7, "Ag 4d": 5, "Bi 6s": 2, "the rest": 36}, "states_at_the_fermi_level_per_eV_per_atom_of_its_element": {"Ag 4d": 0.041, "Au 5d": 0.075, "Bi 6s": 0.023, "Bi 6p": 0.56}}, "structure": {"cell": {"a": 10.499, "b": 4.279, "c": 7.168, "beta": 110.38}, "sites": [["Ag", "2a", 0, 0, 0], ["Ag", "4i", 0.1156, 0, 0.4322], ["Au", "4i", 0.3354, 0, 0.7987], ["Bi", "4i", 0.3723, 0, 0.2422]], "relaxed_in": "r²SCAN", "starting_structure": "a calculated one from the Alexandria database"}, "ground_state": {"method": "r²SCAN", "program": "our DFT code", "energy_above_hull_meV_per_atom": 107, "magnetic_order": "none"}, "notes_on_the_results": {"notes": ["Within 1.5 eV of the Fermi level the density of states, per eV and atom and averaged over about 0.1 eV, is highest (0.40) at +0.40 eV. Within 1.5 eV of the Fermi level it is lowest (0.28) at +1.15 eV."]}, "run_times": {"this_property": ["Our DFT code, r²SCAN single point with density of states (7 atoms, 486 k-points, 2,890-point k-mesh for the density of states): 37 s on 16 vCPUs (AMD EPYC)."]}}